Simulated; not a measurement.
{"formula": "Ag3Bi3TiS8", "space_group": "R-3m", "property": "Bader charges", "method": {"name": "r²SCAN, with Bader's analysis of the density", "program": "our DFT code", "known_error": "In our tests on over 100 crystals, our DFT code's and VASP's mean charges of an element differed by 0.01 e in the median, and by about 0.3 e at most, in perchlorates, where our DFT code's match a calculation with all the electrons."}, "notes": ["Sites are numbered by element in the order of the structure's list, and are given only where an element's atoms differ by 0.05 e or more.", "A Bader charge is not an oxidation state: in a salt it's usually smaller, and in an alloy it also counts how the atoms share the space.", "Our own script averages the atoms' charges, and gives any maximum of the density on a bond between two like atoms of a non-metal or metalloid to those atoms.", "The values leave out spin–orbit coupling.", "The remaining notes are on the crystal's structure and ground state.", "r²SCAN puts Cu's and Ag's filled d levels too high, so such a compound's gap is typically 0.6 to 1.1 eV too narrow, and can close."], "values": {"mean_charges_e": {"Ag": 0.52, "Bi": 1.34, "Ti": 1.89, "S": -0.94}, "charges_of_unlike_sites_e": {"S1": -0.9, "S2": -0.95}, "mean_basin_volumes_Å3": {"Ag": 18.9, "Bi": 21.9, "Ti": 9.3, "S": 25.9}}, "structure": {"cell": {"a": 7.88, "c": 19.103}, "sites": [["Ag", "9d", 0.5, 0, 0.5], ["Bi", "9e", 0.5, 0, 0], ["Ti", "3a", 0, 0, 0], ["S", "6c", 0, 0, 0.2455], ["S", "18h", 0.1483, 0.8517, 0.0756]], "relaxed_in": "r²SCAN", "starting_structure": "a calculated one from the Alexandria database"}, "ground_state": {"method": "r²SCAN", "program": "our DFT code", "energy_above_hull_meV_per_atom": 30, "magnetic_order": "none"}, "run_times": {"this_property": ["Our DFT code, r²SCAN single point with Bader charges (15 atoms, 5×5×5 k-mesh): 22 s on 4 vCPUs (AMD EPYC)."]}}